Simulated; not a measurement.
{"formula": "Na3Si17", "space_group": "Fd-3m", "property": "relaxed structure and ground state", "method": {"name": "RPBE", "program": "dft", "in_general": "The crystal is relaxed with density functional theory in a plane-wave PAW code, using RPBE, a GGA functional, with spin. DFT starts from a learned potential's guess (PET-MAD or PET-OMat) where that lies near the starting structure, and from the starting structure too where the guess goes far. A few collinear magnetic orders are tried wherever a moment survives, and the relaxation keeps the starting symmetry unless such an order lowers it. All this is at 0 K, for perfectly ordered crystals, without zero-point energy, spin–orbit coupling, a Hubbard U or long-range dispersion forces."}, "values": {"volume_Å3_per_atom": 20.57, "density_g_per_cm3": 2.21, "formation_energy_eV_per_atom": 0.005, "band_gap_eV": 0.0, "magnetic_order": "none"}, "structure": {"origin_choice": 2, "cell": {"a": 14.874}, "sites": [["Na", "8a", 0.125, 0.125, 0.125], ["Na", "16d", 0.5, 0.5, 0.5], ["Si", "8b", 0.375, 0.375, 0.375], ["Si", "32e", 0.2821, 0.2821, 0.2821], ["Si", "96g", 0.0674, 0.0674, 0.8711]], "relaxed_in": "RPBE", "starting_structure": "a measured one from the Crystallography Open Database", "before_relaxation": {"space_group": "Fd-3m", "origin_choice": 2, "cell": {"a": 14.716}, "sites": [["Na", "8a", 0.125, 0.125, 0.125], ["Na", "16d", 0.5, 0.5, 0.5], ["Si", "8b", 0.375, 0.375, 0.375], ["Si", "32e", 0.282, 0.282, 0.282], ["Si", "96g", 0.0674, 0.0674, 0.8712]]}}, "measured": ["Measured at an unlisted temperature: a = 14.716 Å (Stefanoski et al., Crystal Growth & Design, 2013; COD 4507227). The relaxed volume is 3.3% larger. In the measured cell, the relaxed fractional coordinates put every atom within 0.01 Å of its measured place."], "notes_on_the_results": {"notes": ["Relaxed Na₃Si₁₇: space group Fd-3m, 40 atoms in the primitive cell, 20.57 Å³ per atom, 2.21 g/cm³", "Neighbours: Na1 has 28 Si (12 at 3.97 and 16 at 4.05 Å). Na2 has 20 Si (2 at 3.22, 6 at 3.31 and 12 at 3.41 Å). Si1 has 4 Si at 2.39 Å and 4 Na at 3.22 Å. Si2 has 4 Si (1 at 2.39 and 3 at 2.40 Å) and 3 Na at 3.31 Å. Si3 has 4 Si (2 at 2.39, 1 at 2.40 and 1 at 2.42 Å) and 2 Na at 3.41 Å [2 more Na at 3.97 to 4.05 Å].", "Formation energy: 0.005 eV per atom, from bcc Na (space group Im-3m) and Si (space group Fd-3m).", "Magnetism: no moments survive from a start with parallel spins.", "Band gap (RPBE): none, so it is a metal. Its Fermi level lies about 0.8 eV above a gap of about 0.8 eV, with 6 electrons between them for every 40 atoms. The density of states at the Fermi level, averaged over about 0.1 eV, is 0.31 per eV per atom."]}, "run_times": {"this_calculation": ["The learned potential PET-MAD, first guess at the structure, which DFT may not use (40 atoms): 10 s on 4 vCPUs (Intel Xeon).", "RPBE single point, 2 runs (40 atoms): 17 s (4×4×4 k-mesh, light settings) and 19 s (16 k-points, spin-polarised) on 4 vCPUs.", "RPBE single point (40 atoms, 4×4×4 k-mesh, spin-polarised, light settings): 10 s on 16 vCPUs (Intel Xeon).", "RPBE relaxation, 2 runs (40 atoms): 13 s (4×4×4 k-mesh, 5 steps) and 20 s (5×5×5 k-mesh, 4 steps) on 16 vCPUs.", "RPBE single point with band energies (40 atoms, 4×4×4 k-mesh, bands at 32 k-points): 13 s on 16 vCPUs (AMD EPYC).", "Together these used 18 vCPU-minutes."]}}